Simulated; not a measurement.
{"formula": "Zr6RhTe2", "space_group": "P-62m", "property": "dilute substitutional solute", "of": {"solute": "Cu"}, "method": {"name": "r²SCAN supercell, relaxed in a fixed cell and corrected for its strain", "program": "dft", "known_error": "In pure non-magnetic metals, plain r²SCAN missed 22 measured heats of solution by 0.13 eV on average and up to 0.5, 32 changes of volume by 0.6 Å³ and up to 3.8, with transition metals' the worst, and 18 bindings with a vacancy by 0.07 eV and up to 0.2, and all three heats at saturation were 0.3 to 0.7 eV too high; no compound was checked."}, "notes": ["One atom of Cu took the place of one of Rh or Te or Zr in a supercell of 54 atoms that repeats every 10.7 Å, and the atoms were relaxed in the fixed cell. Each of four unlike sites was calculated.", "An element's sites are numbered in the order in which the structure lists them.", "The values leave out spin–orbit coupling."], "structure": {"cell": {"a": 7.829, "c": 3.682}, "sites": [["Zr", "3f", 0.4083, 0, 0], ["Zr", "3g", 0.7538, 0, 0.5], ["Rh", "1a", 0, 0, 0], ["Te", "2d", "1/3", "2/3", 0.5]], "relaxed_in": "r²SCAN", "starting_structure": "a calculated one, made by putting other elements into a structure from the Materials Project or the Crystallography Open Database and relaxing it with the learned potential PET-OMat"}, "values": {"replaces": "Rh", "heat_of_solution_from_its_element_eV": -0.69, "chemical_potential_of_the_replaced_atom_for_that_heat_from_its_element_eV": -2.0, "heat_of_solution_at_saturation_eV": -0.02, "change_of_volume_Å3_per_solute_atom": -1.9}, "ground_state": {"method": "r²SCAN", "program": "dft", "energy_above_hull_meV_per_atom": 0, "magnetic_order": "none"}, "notes_on_the_results": {"notes": ["Its heat of solution on Rh is −0.69 eV, counted from fcc Cu (space group Fm-3m), so dissolving it gives off heat. That is for the growth of the host that favours the solute most, with a chemical potential, counted from the element at 0 K, of −2.00 eV for Rh, in equilibrium with solid Zr₃Te from the Materials Project. The heat would be −0.13 eV on Te, 1.13 eV on Zr2 and 1.38 eV on Zr1, in the growth that favours each. So those differences needn't be site preferences. The Cu prefers the site of Rh to that of Te by 0.67 eV where the host is grown poorest in Rh, the site of Rh to that of Te by 0.33 eV where it is poorest in Te, and the site of Rh to that of Te by 0.62 eV where it is poorest in Zr. At saturation the heat on Rh is −0.02 eV, with chemical potentials, counted from the elements at 0 K, of −0.67 eV for Cu and −2.00 eV for Rh, in equilibrium with solid Zr₆CuTe₂ from Alexandria. That heat depends on how stable solid Zr₆CuTe₂ really is, for which only a predicted structure was used. With little or no cost even then, it may dissolve far beyond the dilute limit, or form a compound that isn't listed.", "With the Cu on Rh, relaxing moves the nearest atoms: 9 Zr by 0.01 Å inwards on average. The Cu stays on the site, and as nearest neighbours has 9 Zr at 2.68 to 3.14 Å. By the cell's stress and the host's bulk modulus, each atom of Cu would shrink the crystal by 1.9 Å³, or 9% of a mean atom's volume. The Cu has next to no moment.", "On Te the Cu would change the volume by −8.0 Å³, and has 9 Zr at 2.94 Å. On Zr2 it would change the volume by −8.5 Å³, and has 2 Rh at 2.57 Å and 2 Te at 3.06 Å. On Zr1 it would change the volume by −2.4 Å³, ends 0.64 Å off the site, and has 1 Rh at 2.60 Å and 4 Zr at 2.90 to 2.94 Å.", "No site between the atoms was calculated. Each cell was relaxed again after the Cu had been pushed 0.3 Å off its place, so that no symmetry could hold it. That gained no more than 0.02 eV. A lower form may still have been missed. Zero-point motion and the entropy of vibrations are left out."]}, "run_times": {"this_property": ["Choice of a supercell: 3 s on 16 vCPUs (AMD EPYC).", "r²SCAN single point, 11 runs: from 35 s (9 atoms, 1,050 k-points) to 5.5 min (54 atoms, 175 k-points) on 16 vCPUs, summing to 28 min.", "r²SCAN relaxation in a fixed cell, 12 runs (54 atoms, 3×3×3 k-mesh): from 56 s (4 steps) to 7.1 min (5 steps) on 16 vCPUs, summing to 33 min.", "Together these used 16 vCPU-hours.", "Its runs, timed or not, include those on the perfect crystal, but not any shared ones behind its elements' energies and its competing phases."]}}